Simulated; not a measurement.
{"formula": "Ba4Co3NbO12", "space_group": "P1", "property": "surface energy and band edges", "of": {"face": "(0 0 1)", "terminations": ["3 O, with Ba at 0.19 Å and Co at 1.24 Å beneath it as cut", "Co, with Ba at 0.89 Å beneath it as cut"]}, "method": {"name": "r²SCAN+U (U = 2.3 eV on Co) on a slab", "program": "dft"}, "notes": ["The cut breaks 21.6 Ba–O (2.80 to 2.96 Å) and 10.8 Co–O (1.86 to 1.91 Å) bonds per nm², for the two new faces together.", "The slab's two sides differ, so its energy and stress are their means, and any pair of numbers is in the order of the terminations.", "With a U, the d or f electrons at a face may have several states, and no other was sought.", "The slab is bare and stoichiometric. A learned potential (PET-OMat) chose its cut.", "The remaining notes are on the crystal's structure and ground state.", "In our tests on oxides, the gap in r²SCAN with a U missed measured ones by 0.5 eV on average, and was about as often too wide as too narrow.", "r²SCAN+U can choose the wrong magnetic order, or give one to a crystal that really has none.", "With a U, an order of the d orbitals can distort a crystal far more than it really does."], "caution": "Some of these results are doubtful; see the notes after them.", "values": {"mean_surface_energy_J_per_m2": null, "ionisation_energy_eV": null, "electron_affinity_eV": null}, "structure": {"cell": {"a": 5.66, "b": 5.664, "c": 9.822, "alpha": 73.47, "beta": 89.92, "gamma": 60.08}, "sites": [["Ba", "1a", 0, 0, 0], ["Ba", "1a", 0.1548, 0.6912, 0.4669], ["Ba", "1a", 0.5828, 0.8343, 0.7511], ["Ba", "1a", 0.7429, 0.517, 0.2251], ["Co", "1a", 0.2805, 0.4366, 0.847], ["Co", "1a", 0.3731, 0.2558, 0.1128], ["Co", "1a", 0.461, 0.0816, 0.377], ["Nb", "1a", 0.8696, 0.261, 0.6086], ["O", "1a", 0.0349, 0.4954, 0.9772], ["O", "1a", 0.0762, 0.8477, 0.734], ["O", "1a", 0.0808, 0.3484, 0.7368], ["O", "1a", 0.1596, 0.1786, 0.4912], ["O", "1a", 0.2703, 0.0256, 0.2412], ["O", "1a", 0.2714, 0.4618, 0.2393], ["O", "1a", 0.4698, 0.4933, 0.9791], ["O", "1a", 0.472, 0.0557, 0.9826], ["O", "1a", 0.5708, 0.3488, 0.7377], ["O", "1a", 0.6618, 0.1775, 0.4924], ["O", "1a", 0.6634, 0.673, 0.4939], ["O", "1a", 0.7105, 0.0233, 0.2427]], "relaxed_in": "r²SCAN+U (U = 2.3 eV on Co)", "starting_structure": "a guess, made by putting other elements into another crystal's structure, and relaxing or resizing it with learned potentials", "slab": {"atoms": 120, "thickness_A": 27.8, "surface_cell": {"a": 5.67, "b": 9.8, "gamma": 90.1}}}, "ground_state": {"method": "r²SCAN+U", "program": "dft", "energy_above_hull_meV_per_atom": 0, "magnetic_order": "antiferromagnetic"}, "notes_on_the_results": {"notes": ["Those differ slightly, which adds to the error of any difference between the runs, and can by itself fail a check.", "As cut, the slab has an electric field inside, from a polar cut or from charge that passes between its sides, and it wasn't relaxed. Another termination of this face needn't have one. Such a field tilts a slab's levels, and makes its energy depend on its thickness. So its figures are unreliable, and none is given as a value.", "The remaining notes are on the crystal's structure and ground state.", "The crystal's structure is within 0.1 Å of space group R3m.", "The crystal's relaxation began in space group R-3m with 20 atoms in the primitive cell, and didn't keep that symmetry."], "on_the_method": {"known_error": "None applies, since it gives no value."}}, "run_times": {"this_property": ["The learned potential PET-OMat, first guess at the structure, which DFT may not use (40 atoms): 16 s on 4 vCPUs (AMD EPYC).", "The learned potential PET-OMat, screening and relaxations of candidate slabs, 8 runs: from 12 s (at most 96 atoms) to 7.2 min (at most 200 atoms, 10 faces) on 16 vCPUs, summing to 21 min.", "r²SCAN+U single point, 8 runs (spin-polarised, cell with vacuum): from 28 min (200 atoms, 6 k-points) to 1.7 h (200 atoms, 30 k-points) on 32 vCPUs, summing to 8.2 h.", "r²SCAN+U single point, 18 runs (spin-polarised): from 46 s (40 atoms, 30 k-points) to 43 min (200 atoms, 6 k-points, cell with vacuum) on 16 vCPUs (AMD EPYC), summing to 3.4 h.", "r²SCAN+U relaxation in a fixed cell, 6 runs (spin-polarised): from 2.6 min (40 atoms, 30 k-points, 8 steps) to 17 min (120 atoms, 4 k-points, cell with vacuum, 8 steps) on 16 vCPUs (AMD EPYC), summing to 57 min.", "r²SCAN+U relaxation in a fixed cell, 4 runs (200 atoms, spin-polarised, cell with vacuum): from 35 min (6 k-points, 12 steps) to 1.7 h (16 k-points, 10 steps) on 32 vCPUs, summing to 5.3 h.", "r²SCAN+U single point with band energies, 2 runs (200 atoms, 30 k-points, bands at 14 k-points, spin-polarised, cell with vacuum): 40 to 41 min each on 32 vCPUs (AMD EPYC).", "r²SCAN+U single point with band energies (40 atoms, 16 k-points, bands at 1 k-point, spin-polarised): 29 s on 16 vCPUs (AMD EPYC).", "r²SCAN+U single point, with its SCF unconverged, 5 runs (spin-polarised, cell with vacuum): from 73 min (120 atoms, 12 k-points) to 3.2 h (200 atoms, 6 k-points) on 32 vCPUs, summing to 10 h.", "r²SCAN+U single point, out of memory, 4 runs (spin-polarised, cell with vacuum): from 7 s (120 atoms, 12 k-points) to 14 min (120 atoms, 60 k-points) on 32 vCPUs, summing to 15 min.", "r²SCAN+U single point (120 atoms, 12 k-points, spin-polarised, cell with vacuum): 83 min on 32 vCPUs (Intel Xeon).", "HSE06 single point with band energies (40 atoms, 16 k-points, bands at 2 k-points, spin-polarised): 36 min on 32 vCPUs (AMD EPYC).", "PBEsol+U single point, 2 runs (40 atoms, 6 k-points, spin-polarised): 27 to 47 s each on 4 vCPUs (AMD EPYC).", "PBEsol+U search for the lowest filling of the orbitals (40 atoms, 6 k-points, spin-polarised, light settings): 14 min on 4 vCPUs (AMD EPYC).", "HSE06 single point with band energies (40 atoms, 16 k-points, bands at 2 k-points, spin-polarised): 3.3 min on 32 vCPUs (AMD EPYC).", "Together these used 950 vCPU-hours.", "These runs were for 8 cuts of its faces together."]}}